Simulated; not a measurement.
{"subject": "Diffusion of one Rh adatom on Au(111)", "series": ["Adatoms on Au(111), in which the adatom changes", "Rh adatoms on metals' close-packed faces, in which the substrate's metal changes"], "substrate": "The cell has Au₆₄ and one adatom, in 11.60 × 11.60 Å at 60°, and is 22.6 Å high. It was cut from the fcc crystal (a = 4.101 Å in r²SCAN+rVV10), with close-packed rows along x, and its lowest 32 atoms are held. The clean slab was relaxed in each semilocal method, also from one random shake, which found nothing lower by over 0.02 eV. No other reconstruction was tried, whatever the real face does.", "method": {"r²SCAN+rVV10": "Plane-wave PAW in the DFT code, with a cutoff of 450 eV (the middle of a smooth one), 3 × 3 k-points centred on Γ, Gaussian smearing of 0.15 eV extrapolated to zero, and a dipole correction. Spin is collinear, with a free moment. Each site and saddle is converged to 0.03 eV/Å on DFT's own forces, and each saddle's DFT curvature along its path is negative or nearly zero, unless a doubt says otherwise. Forces had an SCF tolerance of 1e-6 eV an atom, which is looser than the default. Each energy had the default, and the program's search for lower electronic states.", "PBEsol": "Converged in the same way at its own lattice constant (-0.4%), with a cutoff of 420 eV. Its points began at r²SCAN+rVV10's, and it had no search of its own for other sites or paths.", "RPBE": "Converged in the same way at its own lattice constant (+2.4%), with a cutoff of 420 eV. Its points began at r²SCAN+rVV10's, and it had no search of its own for other sites or paths.", "search": "The learned potential PET-MAD-S v1.6.0, corrected to this case's 19 r²SCAN+rVV10 points, proposed the structures. From 6 unlike places it found 2 sites and traced 2 paths between sites, and 5 exchanges with one surface atom, of which DFT followed the lowest if it came within about 0.6 eV of the hops. Every energy here is DFT's, but which sites a saddle joins, and the stability of each point in other directions, rest on that corrected potential. An exchange that DFT didn't follow can still end far below the adatom's lowest site.", "left_out": "The energies have no zero-point or thermal part, and no spin–orbit coupling. The cell is neutral, and the surface has no defects but those named."}, "known_errors": ["Against 87 measured barriers on flat faces, mostly of metals, r²SCAN+rVV10's median error is 26% (0.08 eV), more often too high than too low, which misses our mark of 20%. Between cases that share an adatom or a substrate and differ by over 0.1 eV, it has the right order in 169 of 186 pairs, with a mean error of 47% of the mean difference. The measurements have errors too, and those of different laboratories sometimes differ severalfold. On the 67 that all three have, the median errors are 25% in r²SCAN+rVV10, 26% in PBEsol and 19% in RPBE.", "Against 26 measured adsorption energies of metal atoms, nearly all on metals, r²SCAN+rVV10's median error is 26% (0.53 eV; always guessing the measured median gives 15%), and it binds too strongly in 21. That misses our mark of 10%.", "A harder search from other starts, begun on another potential, was made for 24 random cases of this sort. It changed none of 31 barriers by over 0.03 eV, and 2 more had a value in only one of the searches. Rearranged structures are only met by chance, and it met one over 0.1 eV below the usual search's lowest in 1 of those cases. In one its lowest site was 1.6 eV (20%) higher.", "In 15 random cases on flat metals, two more layers with a finer k-mesh and more vacuum changed barriers by a mean of 0.01 eV (2% of their mean size) and at most 0.03 eV, and adsorption energies by a mean of 0.04 eV (1% or less of their mean size) and at most 0.14 eV. In 1 case the larger cell gave no barrier. In one more the two cells' lowest sites were unlike structures, 2.8 eV apart.", "In 11 random cases on flat metals, a wider cell changed barriers by a mean of 0.01 eV (3% of their mean size) and at most 0.07 eV, and adsorption energies by a mean of 0.04 eV (1% of their mean size) and at most 0.11 eV. In one more the two cells' lowest sites were unlike structures, 1.1 eV apart."], "meanings": "An adsorption energy is from the clean slab and the free atom, and is negative where the atom binds. A barrier for hopping is the highest saddle on the lowest route that was found from the adatom's lowest site to a copy of it, less that site's energy. A structure counts as rearranged, and not as a site, if an atom of the slab has left its place, or if the adatom lies over 2 Å below where it would touch the slab from above (by covalent radii).", "energies_eV": {"barrier for hopping, in the easiest direction": {"r²SCAN+rVV10": 0.106, "PBEsol": 0.144, "RPBE": 0.118}, "adsorption energy": {"r²SCAN+rVV10": -3.207, "PBEsol": -3.941, "RPBE": -2.741}}, "agreement_between_methods": ["The barrier for hopping spans 0.038 eV among these 3 methods, or 31% of their mean size.", "The adsorption energy spans 1.200 eV among these 3 methods, or 36% of their mean size.", "They agree on the sign of each energy that more than one of them gives."], "rates_per_second": {"about": "At 25, 100, 250 and 400 °C, for crossing one copy of that saddle from the site that its barrier counts from, by transition-state theory with no tunnelling or recrossing. Every method takes r²SCAN+rVV10's prefactors, which treat the adatom alone, on a held slab, as a quantum harmonic oscillator. The prefactors haven't been checked against measurements, and an error of 0.1 eV in a barrier changes a rate 49-fold at 25 °C and 5.6-fold at 400 °C.", "hopping, in the easiest direction": {"prefactor": "2.6e12, 2.5e12, 2.5e12, 2.5e12 (from vibrations of 3.0, 3.2 and 4.6 THz at the site, and 3.7 and 4.6 THz across the saddle)", "note": "The barrier is under 3 kT from 250 °C in r²SCAN+rVV10 and RPBE, and from 400 °C in PBEsol. The motion is then no longer by separate hops, and the rate is only a scale.", "r²SCAN+rVV10": "4.1e10, 9.4e10, 2.4e11, 4.1e11", "PBEsol": "9.4e9, 2.9e10, 1.0e11, 2.1e11", "RPBE": "2.6e10, 6.5e10, 1.9e11, 3.3e11", "fastest_over_slowest": "4.4, 3.3, 2.3, 1.9"}}, "routes_in_r²SCAN+rVV10": {"barrier for hopping, in the easiest direction": "Routes of this height span the whole plane. On the corrected potential one of them has 2 moves, of 1.7 and 1.6 Å, and advances by (1.4, 2.5) Å."}, "sites_and_saddles_in_r²SCAN+rVV10": {"lowest site": {"place": "an fcc hollow (above no atom of the second layer)", "nearest_neighbours_A": "2 Au at 2.59, 1 Au at 2.61", "height_over_the_clean_slab's_outermost_atom_A": 1.84, "most_displaced_atom_of_the_slab": "Au, by 0.16 Å", "adatom's_Bader_charge_e": 0.2, "adatom's_Hirshfeld_moment_muB": 1.23, "cell's_moment_muB": 1.07, "change_in_the_work_function_eV": -0.4, "atoms_around_the_adatom_A": "Rh 0.00 0.00 0.00; Au -1.59 -0.87 -1.86; Au 1.59 -0.86 -1.86; Au 0.00 1.84 -1.85; Au 0.00 -3.30 -1.82; Au -2.90 1.71 -1.83; Au 2.91 1.72 -1.83"}, "saddle of the hop": {"energy_over_the_lowest_site_eV": 0.106, "place": "0.4 Å from a bridge", "nearest_neighbours_A": "2 Au at 2.56, 1 Au at 2.73", "height_over_the_clean_slab's_outermost_atom_A": 1.84, "most_displaced_atom_of_the_slab": "Au, by 0.23 Å", "adatom's_Bader_charge_e": 0.2, "adatom's_Hirshfeld_moment_muB": 1.25, "cell's_moment_muB": 1.06, "change_in_the_work_function_eV": -0.39, "adatom's_rough_share_of_the_motion_along_the_path": 0.7, "atoms_around_the_adatom_A": "Rh 0.00 0.00 0.00; Au -1.67 0.36 -1.91; Au 1.67 0.36 -1.91; Au 0.00 -2.13 -1.71; Au 0.00 2.75 -1.73; Au -2.94 -2.20 -1.83; Au 2.94 -2.20 -1.83"}, "other site 1": {"energy_over_the_lowest_site_eV": 0.089, "place": "an hcp hollow (above an atom of the second layer)", "nearest_neighbours_A": "2 Au at 2.60, 1 Au at 2.62", "height_over_the_clean_slab's_outermost_atom_A": 1.88, "most_displaced_atom_of_the_slab": "Au, by 0.15 Å", "adatom's_Bader_charge_e": 0.21, "adatom's_Hirshfeld_moment_muB": 1.31, "cell's_moment_muB": 1.17, "change_in_the_work_function_eV": -0.41, "atoms_around_the_adatom_A": "Rh 0.00 0.00 0.00; Au -1.58 0.81 -1.89; Au 1.59 0.81 -1.89; Au 0.00 -1.85 -1.86; Au 0.00 3.26 -1.85; Au -2.91 -1.76 -1.86; Au 2.92 -1.76 -1.86"}}, "clean_surface": {"work_function_eV": {"r²SCAN+rVV10": 5.18, "PBEsol": 5.23, "RPBE": 4.95}, "top_layer's_d_band_centre_from_the_Fermi_level_eV": {"r²SCAN+rVV10": {"Au": -3.71}}}, "free_atom": {"moment_muB": {"r²SCAN+rVV10": 3.0, "PBEsol": 3.0, "RPBE": 3.0}}, "notes_on_the_results": {"doubts": ["The methods give the adatom unlike spins at its lowest site, with 1.2 μB in r²SCAN+rVV10, 0.0 μB in PBEsol and 0.0 μB in RPBE."]}, "run_times": ["r²SCAN+rVV10 relaxation of a bulk metal in the DFT code (1 atoms): 8 s on 8 vCPUs (AMD EPYC).", "r²SCAN+rVV10 relaxation of a clean slab (64 atoms): 400 s on 16 vCPUs (AMD EPYC).", "search for sites and paths on the learned potential PET-MAD-S v1.6.0 (65 atoms): 225 s on 8 vCPUs (AMD EPYC).", "r²SCAN+rVV10 single points that steer the search in the DFT code, 5 runs (65 atoms): 15 to 30 s each on one H100.", "search for sites and paths on the learned potential PET-MAD-S v1.6.0, corrected to the DFT points so far, 2 runs (65 atoms): 123 to 263 s each on 8 vCPUs (AMD EPYC, Intel Xeon).", "r²SCAN+rVV10 points that settle a minimum, and its search for lower states, in the DFT code, 2 runs (65 atoms): 68 to 83 s each on one H100.", "r²SCAN+rVV10 points that settle a saddle, and its search for lower states, in the DFT code (65 atoms): 54 s on one H100.", "r²SCAN+rVV10 single point of a clean slab, with the search for lower states, in the DFT code (64 atoms): 299 s on 16 vCPUs (AMD EPYC).", "r²SCAN+rVV10 states of a free atom in the DFT code (1 atoms): 35 s on 8 vCPUs (AMD EPYC).", "r²SCAN+rVV10 single points for the adatom's vibrations in the DFT code, 2 runs (65 atoms): 48 to 73 s each on one H100.", "PBEsol relaxation of a bulk metal in the DFT code (1 atoms): 7 s on 8 vCPUs (AMD EPYC).", "PBEsol relaxation of a clean slab, 2 runs (64 atoms): 18 to 185 s each on 16 vCPUs (AMD EPYC).", "PBEsol single point of a clean slab, with the search for lower states, in the DFT code (64 atoms): 193 s on 16 vCPUs (AMD EPYC).", "PBEsol states of a free atom in the DFT code (1 atoms): 15 s on 8 vCPUs (AMD EPYC).", "PBEsol points that settle a minimum, and its search for lower states, in the DFT code, 2 runs (65 atoms): 41 to 78 s each on one H100.", "PBEsol points that settle a saddle, and its search for lower states, in the DFT code (65 atoms): 48 s on one H100.", "RPBE relaxation of a bulk metal in the DFT code (1 atoms): 7 s on 8 vCPUs (AMD EPYC).", "RPBE relaxation of a clean slab, 2 runs (64 atoms): 19 to 195 s each on 16 vCPUs (AMD EPYC).", "RPBE single point of a clean slab, with the search for lower states, in the DFT code (64 atoms): 187 s on 16 vCPUs (AMD EPYC).", "RPBE states of a free atom in the DFT code (1 atoms): 13 s on 8 vCPUs (AMD EPYC).", "RPBE points that settle a minimum, and its search for lower states, in the DFT code, 2 runs (65 atoms): 45 to 67 s each on one H100.", "RPBE points that settle a saddle, and its search for lower states, in the DFT code (65 atoms): 39 s on one H100."]}